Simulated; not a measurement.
{"formula": "Ca5Pd6In", "space_group": "Immm", "property": "optical response and colour of a metal", "method": {"name": "r²SCAN", "program": "dft", "known_error": "In our tests on 21 metals, its reflectance near 633 nm missed the measured one by 4 percentage points in the median, but by 19 to 28 in copper, TiN and AuAl₂, and in an earlier test by 38 in VN."}, "notes": ["The spectrum is that of independent particles, without local fields or spin–orbit coupling. The free electrons' damping isn't calculated, but taken as 0.1 eV. The transitions between bands are smeared by 0.1 eV, and their lifetimes, which would smooth peaks and dips, are left out.", "A reflectance is a flat surface's at normal incidence, and the colour is that of its mirror reflection in daylight. They and ε are means over polarisations. The film is free-standing and has that mean ε, and the sunlight is AM1.5G. The sphere is far smaller than the wavelength, and a value for a range is a mean over photon energy.", "The lowest plasmon is taken as the first energy at which ε₁ rises through zero with an ε₂ under 2, or under 5 if that zero is sharp. The strongest peak of energy loss can lie far higher. Over 8 eV ε₁ often grazes zero, so the plasmon can be many eV wide, and another zero could have counted. Its energy hasn't been tested against measurement."], "structure": {"cell": {"a": 4.903, "b": 6.89, "c": 14.71}, "sites": [["Ca", "2a", 0, 0, 0], ["Ca", "4i", 0, 0, 0.3335], ["Ca", "4j", 0.5, 0, 0.1668], ["Pd", "4h", 0, 0.2297, 0.5], ["Pd", "8l", 0, 0.2634, 0.1576], ["In", "2d", 0.5, 0, 0.5]], "relaxed_in": "r²SCAN", "starting_structure": "a calculated one from the Alexandria database"}, "values": {"unscreened_plasma_energy_of_free_electrons_eV": 4.29, "least_unscreened_plasma_energy_over_polarisations_eV": 4.09, "polarisation_of_plasmon_and_onset": "none, as they are those of the mean ε", "lowest_plasmon_eV": 10.13, "interband_onset_eV": null, "reflectance_percent": {"450 nm": 47, "550 nm": 57, "633 nm": 69, "650 nm": 70}, "permittivity_at_633_nm": {"ε1": -8.7, "ε2": 7.1}, "interband_ε2": {"0.5 eV": 109, "0.75 eV": 68, "1 eV": 32, "1.25 eV": 19, "1.5 eV": 11, "2 eV": 6.7, "3 eV": 5.4, "5 eV": 4.3}, "plasmonic_quality_−ε1/ε2_at_633_nm": 1.2, "colour_CIELAB": {"L*": 81, "a*": 4, "b*": 11, "C*": 12}, "sunlight_absorbed_by_an_opaque_piece_percent": 30, "daylight_through_a_10_nm_film_percent": 48, "width_of_hyperbolic_range_eV": 0.0, "absorption_of_a_small_sphere_in_water_um2_per_um3": {"400 to 700 nm": 38, "700 to 1350 nm": 4.2}, "mean_interband_ε2_from_800_to_2500_nm": 42}, "ground_state": {"method": "r²SCAN", "program": "dft", "energy_above_hull_meV_per_atom": 64, "magnetic_order": "none"}, "notes_on_the_results": {"notes": ["The free electrons' plasma energy is 4.29 eV (4.5 along a, 4.1 along b and 4.3 along c). The mean ε₁ first rises through zero at 4.15 eV, but with an ε₂ of 4.4 that is too damped to count as a plasmon. With such a loss a zero counts only if its width is under a fifth of its energy, and this one's width is more than that energy. The lowest zero that is sharp, or has little loss, is the plasmon at 10.13 eV.", "The mean ε₂ of the transitions between bands is already over 1 at 0.3 eV, the lowest energy that is looked at, so no onset is given. A clear window, in which it stays under 1 just above the plasmon, is looked for only where the plasmon lies under 5 eV.", "At 633 nm, depending on the polarisation, it reflects 66% along a, 70% along b and 71% along c, a contrast of 4 points by the unrounded values.", "The absorption of a small sphere of it in water has no strong, clear peak between 0.5 and 5 eV. The sphere's plasmon needs ε₁ near −3.5 and a small ε₂.", "From 6.00 eV to 6.60 eV, ε₁ is negative for one polarisation and positive for another, and that is the widest of several such stretches. But to count as hyperbolic it has to be larger in size than ε₂ in both, and no such range is 0.05 eV wide. Within that stretch it comes nearest at 6.13 eV, where ε is 0.58 + 4.6i along a, −0.64 + 5.2i along b and 0.62 + 5.1i along c."]}, "run_times": {"this_property": ["r²SCAN single point with independent-particle optics (12 atoms, 243 k-points, 213 bands, k·p interpolation between the k-points): 2.9 min on 4 vCPUs (AMD EPYC)."]}}